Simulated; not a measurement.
{"fragment": "Hf(HN(CH3)2)(N(CH3)2)2(NH)", "formula": "HfC6H20N4", "face": "HfN(100)", "about": "Part of a network of reactions for the thermal atomic layer deposition of HfN on itself. The slab was cut from the crystal at rev-vdW-DF2's lattice (a = 4.529 Å), and is 6.9 Å thick, with its lowest 50% of atoms held and Hf and N outermost. In rev-vdW-DF2 it had the lowest surface energy of 6 endings with the film's own formula, of 6 low-index faces that aren't polar, each in its smallest cell. In rev-vdW-DF2's tests of this slab with Cl, CO and an adatom, a finer k-mesh than the energies' moved an energy of adsorption by up to 0.02 eV (1.1%), a wider cell (where the site was the same) by 0.01 eV (0.6%), and more held layers by 0.07 eV (3.0%), where the percentages are of those energies' mean size. Its low work function can bring the program's warning of density in the vacuum, but 7.5 Å more vacuum moved the energies of NH₃, NH₂ and Br by at most 0.001 eV (0.1% of their binding). Vibrations are taken on a rigid slab, so by the reduced mass the stretch of a bond to one of its N, other than H's, can be a quarter or more too low.", "method": "Plane-wave PAW DFT. rev-vdW-DF2 made the structures and vibrations, from starts that learned potentials proposed, and r²SCAN+rVV10, optB88-vdW and RPBE are single points on those structures. optB88-vdW is close kin to rev-vdW-DF2, so their agreement shows little, and RPBE has no dispersion, so it binds large fragments too weakly. A star marks what is adsorbed. Each fragment is alone in its cell on a clean face, where a film that grows is crowded and rough. Energies are electronic, with no zero-point energy unless they say so. The slab is Hf60N60, with its lowest 60 atoms held, in a cell of 1.54 nm² by 27.5 Å, with a dipole correction. Its k-mesh is 2×2 shifted for structures and 3×3 shifted for energies, which are extrapolated from a Gaussian smearing of 0.2 eV. Each energy had a search for lower electronic states. rev-vdW-DF2's also tested for a magnet, and the other methods have spin only where it found one. Free molecules and solids were relaxed in rev-vdW-DF2 too, in cells and meshes of their own, and each method has one cutoff for them and the slab. Atoms count as bonded within 1.22 times the sum of their covalent radii plus 0.1 Å, and hollows of different stacking aren't told apart. Wavenumbers are with the slab held still, so by the reduced mass the stretch of a bond to one of its atoms is too low, by up to about half where that atom is much the lighter.", "search": "The learned potential PET-MAD relaxed 112 starts, which were made by docking it at random sites. It then tried 96 changes to the lowest. Another learned potential relaxed 144 more starts. DFT relaxed 3 of the proposed structures.", "known_errors": ["Against 9 binding energies of H, O and small molecules on Ru, Rh and Ir, derived from measurements, the mean absolute error was 0.33 eV (29% of the mean size) in rev-vdW-DF2, 0.49 (43%) in r²SCAN+rVV10, 0.33 (29%) in optB88-vdW and 0.29 (25%) in RPBE. In rev-vdW-DF2, all of them were too strong. RPBE's error is mostly that of NH₃ and two alkanes, which it binds too weakly or not at all. In rev-vdW-DF2, 7 differences between them of over 0.2 eV (0.61 on average) were 25% off, and 100% had the right sign. So rev-vdW-DF2 missed our pass mark (0.2 eV and 25%, with differences under 50% off and 85% right in sign). Trends between faces are barely tested. No measured case had a halogen, a precursor or a large ligand, or was on Mo or a compound.", "In all 26 whole reactions that were checked against tabulated enthalpies (of metal halides, carbonyls and RuO₄), all four methods put the way from the gaseous precursor to the film too far uphill, by a mean 1.6 to 1.9 eV a molecule (47% to 57% of the mean size). Their spread doesn't show this error, and how it's shared among the steps is unknown.", "A random 75 early fragments were searched again, about three times as hard and from another seed. In rev-vdW-DF2 that found a state over 0.1 eV lower (3% of a mean formation energy) in 6 of them, by at most 0.8 eV. The larger ones among them had had about 50 to 65 starts on PET-MAD, where later ones have 112."], "first_starts_that_became_something_else_on_PET-MAD": {"Hf(N(CH3)2)2(NH)* + HN(CH3)2*": 16, "Hf(HN(CH3)2)(N(CH3)2)2* + NH*": 1}, "formation_energy_eV": {"reaction": "Hf(solid) + 6 CH4(g) + 4 NH3(g) → Hf(HN(CH3)2)(N(CH3)2)2(NH)* + 8 H2(g)", "rev-vdW-DF2": 0.25, "r²SCAN+rVV10": 0.22, "optB88-vdW": -0.34, "RPBE": 4.23, "range": "4.57 eV, 363% of their mean size (0.59 eV without RPBE)", "signs": "differ"}, "in_rev-vdW-DF2": {"bonded": "Hf to 4 Hf and 1 N; N to 1 Hf (×3)", "bonds_to_the_slab_Å": {"Hf1–N(s)": [2.17], "Hf1–Hf(s)": [3.13, 3.19, 3.21, 3.27], "N16–Hf(s)": [2.38], "N25–Hf(s)": [2.35], "N30–Hf(s)": [2.11]}, "own_bonds_Å": {"Hf1–N6": 2.41, "C2–N6": 1.48, "N6–C8": 1.48, "Hf1–N16": 2.28, "C12–N16": 1.47, "N16–C17": 1.47, "Hf1–N25": 2.31, "C21–N25": 1.46, "N25–C26": 1.47, "Hf1–N30": 2.0}, "bader_charge_e": -0.62, "bader_charges_e": {"Hf1": 1.97, "C2": 0.3, "N6": -1.03, "C8": 0.29, "C12": 0.3, "N16": -1.21, "C17": 0.3, "C21": 0.3, "N25": -1.2, "C26": 0.3, "N30": -1.43}, "work_function_eV": {"clean": 2.87, "with_it": 2.03}, "d_band_centre_of_the_bonded_atoms_when_clean_eV": 1.44, "largest_move_of_a_slab_atom_Å": 0.22, "wavenumbers_cm-1": "46 67 78 82 92 101 110 125 141 161 165 183 191 201 213 228 230 243 246 251 255 290 294 302 326 335 352 388 397 414 436 469 474 535 595 875 901 906 967 997 1023 1025 1051 1065 1067 1099 1099 1101 1112 1113 1192 1194 1198 1233 1362 1364 1388 1390 1390 1400 1403 1410 1418 1425 1426 1432 1436 1440 1449 1449 1453 1460 1463 2752 2765 2776 2798 2798 2822 2835 2851 2906 2920 2969 2970 3001 3004 3018 3020 3039 3047 3331 3416", "structure_Å": "Hf1 0.00 0.00 2.21; C2 0.31 0.33 5.44; H3 1.07 -0.43 5.21; H4 0.77 1.33 5.34; H5 -0.04 0.21 6.48; N6 -0.80 0.22 4.47; H7 -1.21 -0.72 4.58; C8 -1.88 1.19 4.77; H9 -1.49 2.20 4.68; H10 -2.28 1.04 5.79; H11 -2.69 1.07 4.03; C12 2.47 2.01 2.90; H13 2.48 2.01 4.01; H14 3.03 1.14 2.55; H15 3.01 2.94 2.59; N16 1.10 1.99 2.36; C17 0.41 3.17 2.87; H18 -0.64 3.18 2.55; H19 0.89 4.12 2.52; H20 0.45 3.23 3.98; C21 -2.63 -1.85 2.86; H22 -3.23 -2.74 2.56; H23 -3.14 -0.95 2.51; H24 -2.66 -1.87 3.98; N25 -1.26 -1.93 2.34; C26 -0.62 -3.10 2.94; H27 -1.20 -4.03 2.72; H28 0.40 -3.21 2.56; H29 -0.58 -3.03 4.05; N30 1.70 -1.04 2.17; H31 2.31 -1.36 2.93; Hf(s) -1.23 -1.96 -0.01; Hf(s) 1.13 1.98 -0.01; Hf(s) 1.95 -1.19 0.08; Hf(s) -2.03 1.20 -0.05; N(s) -0.01 -0.01 0.05"}, "run_times": ["a search for a fragment's poses with the learned potential PET-MAD (151 atoms): 1,645 s on 16 vCPUs (AMD EPYC).", "relaxations with a learned potential, and not DFT (151 atoms): 46 s on one shared H100.", "rev-vdW-DF2 relaxation of a slab, 4 runs (120 to 151 atoms): 125 to 3,781 s each on 16 vCPUs (AMD EPYC, Intel Xeon).", "a run of the DFT code that needed more memory, 2 runs (120 to 151 atoms): 345 to 405 s each on 16 vCPUs (AMD EPYC).", "rev-vdW-DF2 single point on a slab, with a search for lower electronic states, 2 runs (120 to 151 atoms): 880 to 1,102 s each on 32 vCPUs (AMD EPYC, Intel Xeon).", "r²SCAN+rVV10 single point on a slab, with a search for lower electronic states, 2 runs (120 to 151 atoms): 571 to 994 s each on 16 vCPUs (AMD EPYC, Intel Xeon).", "optB88-vdW single point on a slab, with a search for lower electronic states, 2 runs (120 to 151 atoms): 237 to 323 s each on 16 vCPUs (Intel Xeon).", "RPBE single point on a slab, with a search for lower electronic states, 2 runs (120 to 151 atoms): 156 to 226 s each on 16 vCPUs (AMD EPYC, Intel Xeon).", "rev-vdW-DF2 single point on a slab, with a search for lower electronic states (120 atoms): 122 s on 16 vCPUs (AMD EPYC).", "rev-vdW-DF2 force constants of an adsorbate by finite differences in the DFT code, 6 runs (151 atoms): 1,644 to 5,602 s each on 16 vCPUs (AMD EPYC, Intel Xeon)."]}